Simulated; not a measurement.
{"formula": "MgZnO2", "space_group": "Pmc2_1", "property": "phonon-limited carrier mobility", "of": {"carriers": "holes"}, "method": {"name": "Iterated Boltzmann equation with all phonons and electron–phonon matrix elements in PBEsol at the structure given, dipoles and quadrupoles included, on bands that our own script fitted to HSE06's, with spin–orbit coupling in the bands but not in the permittivities", "program": "ABINIT 10.8.3, and our DFT code for HSE06's bands", "known_error": "It leaves out defects, dopants, polarons and two-phonon scattering, and our tests, in which ten mobilities came out 0.7 to 3.2 times those measured, had no carriers as slow as these."}, "notes": ["The mobility is the ordered model's. Order can split the bands' edges, and scattering by disorder is left out, so the disordered alloy's may be several times lower.", "The conductivity mass is the harmonic mean over three axes.", "The permittivities are PBEsol's, with its gap widened by 1.77 eV, as much as HSE06 widens it between PBEsol's edges. 1/ε∞ − 1/ε₀, together with the polar phonons' energy, sets how strongly those of long wavelength scatter. The polar phonons that scatter most may lie below the highest. At shorter wavelengths the scattering keeps more of PBEsol's own screening.", "Values without an axis are means over directions.", "The acoustic phonons' share is that of the resistivity's mean over directions, on the coarser mesh of wavevectors.", "The remaining notes are on the crystal's structure and ground state.", "The gap in r²SCAN is typically 20 to 30% too narrow, by our tests."], "structure": {"cell": {"a": 3.265, "b": 5.614, "c": 5.153}, "sites": [["Mg", "2a", 0, 0.1706, 0], ["Zn", "2b", 0.5, 0.3329, 0.5002], ["O", "2a", 0, 0.1638, 0.6163], ["O", "2b", 0.5, 0.3324, 0.1146]], "relaxed_in": "r²SCAN", "starting_structure": "an ordered model of a disordered alloy, made by putting other elements into a structure from the Materials Project or the Crystallography Open Database and relaxing it with the learned potential PET-OMat"}, "values": {"drift_mobility_300K_cm2_per_V_s": 5.2, "drift_mobility_by_axis_300K_cm2_per_V_s": {"a": 9.8, "b": 1.5, "c": 4.3}, "weighted_mobility_300K_cm2_per_V_s": 82, "diffusion_coefficient_300K_cm2_per_s": 0.13, "momentum_relaxation_time_300K_fs": 9.0, "acoustic_branches_share_of_resistance_to_nearest_5_percent": 25, "conductivity_mass_300K_in_electron_masses": 3.0, "conductivity_mass_by_axis_300K_in_electron_masses": {"a": 1.6, "b": 14, "c": 3.5}, "density_of_states_mass_of_all_valleys_300K_in_electron_masses": 6.3, "effective_density_of_states_300K_1e19_per_cm3": 39, "modelled_seebeck_coefficient_at_1e18_per_cm3_300K_microvolt_per_K": 690, "modelled_highest_power_factor_300K_microwatt_per_cm_K2": 11, "electronic_permittivity": 3.2, "static_permittivity": 7.1, "highest_phonon_energy_meV": 83}, "ground_state": {"method": "r²SCAN", "program": "our DFT code", "energy_above_hull_meV_per_atom": 51, "magnetic_order": "none"}, "notes_on_the_results": {"notes": ["The holes lie in one valley at Γ. The band's next maximum is 0.36 eV further from the gap, in one valley at the zone-boundary point k = (0.5, 0.5, 0) in the cell's reciprocal vectors. The band nearest the gap holds 83% of the holes, and the next bands hold the rest.", "The Seebeck coefficient and the power factor are from a model with these carriers alone, in which the conductivity is a power of the energy, fitted to the Boltzmann equation's solution. The power factor is the highest within the doping that the model covers, at about 6 × 10²⁰ per cm³. The model leaves out scattering by dopants, screening by their carriers, and phonon drag. In our tests on 19 samples of seven crystals, within the doping that it covers, the model gave 0.3 to 1.4 times the measured Seebeck coefficients, and typically 0.8 times. It gave 1.2 to 6 times four measured power factors. Whether a crystal with so wide a gap can be doped that far isn't calculated.", "With PBEsol's own bands (conductivity mass 3.2 mₑ) and electronic permittivity (3.7), the mobility would be about the same. With a third as many wavevectors for the carriers, the mobility changes by under 2%. That is for the mean. The coarser mesh gives 10 along a, 1.6 along b and 4.2 along c.", "A first run, on a mesh of 38×8×16 wavevectors for the carriers, gave 5.2 cm²/(V s) as a mean over directions, with 10 along a, 1.6 along b and 4 along c. Since a third as many changed that by over 25% in at least one direction, a second run was made on 54×12×24, and the other numbers here are from that.", "The holes are so heavy that they may be trapped as polarons and hop. Their mobility would then be far lower than the one calculated."]}, "run_times": {"this_property": ["ABINIT, PBEsol search for band valleys with its ground state (8 atoms, bands with spin–orbit coupling): 31 min on 32 vCPUs (AMD EPYC).", "ABINIT, PBEsol DFPT electron–phonon coupling with its ground state and iterative Boltzmann mobilities, 2 runs (8 atoms, 45-point q-mesh, bands with spin–orbit coupling): 4.5 h (k-meshes up to 38×8×16 near the band edge) and 14 h (k-meshes up to 54×12×24 near the band edge) on 60 vCPUs (AMD EPYC)."]}}